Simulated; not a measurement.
{"formula": "Cs2SrPa2S7", "space_group": "I4/mmm", "property": "effective masses", "method": {"name": "r²SCAN+rVV10 without spin–orbit coupling or phonons, as the bare bands' conductivity masses, averaged over each edge's carriers at 300 K", "program": "The DFT code and BoltzTraP2 26.3.1"}, "notes": ["A carrier's mass is the harmonic mean over directions.", "The distance to the next band is the least at one k-point, among the states within 0.1 eV of the edge.", "Values are capped at 50 mₑ. A heavier mass is only rough, and the interpolation's noise can make it far too light.", "In reality an actinide's 5f bands are much changed by spin–orbit coupling and by correlation, which are left out, so the figures for any edge that is made of them are only a rough guide.", "Coordinates of k are in the reciprocal axes of the conventional cell.", "The remaining notes are on the crystal's structure and ground state.", "Few compounds of Pa have been made, so a missing competing phase is likelier than usual.", "The gap in r²SCAN+rVV10 is typically 20 to 30% too narrow, by our tests.", "With spin–orbit coupling a gap in r²SCAN+rVV10 is usually too narrow, so it needn't be nearer the real one than the gap without."], "caution": "Some of these results are doubtful; see the notes after them.", "structure": {"cell": {"a": 5.247, "c": 27.353}, "sites": [["Cs", "4e", 0, 0, 0.1853], ["Sr", "2a", 0, 0, 0], ["Pa", "4e", 0, 0, 0.4049], ["S", "2b", 0, 0, 0.5], ["S", "4e", 0, 0, 0.314], ["S", "8g", 0, 0.5, 0.082]], "relaxed_in": "r²SCAN+rVV10", "starting_structure": "a calculated one from the Alexandria database"}, "values": {"electron_mass_mₑ": 4.5, "electron_masses_by_direction_mₑ": {"in the ab plane": 3.0, "along c": "over 50"}, "electron_density_of_states_mass_mₑ": 4.6, "effective_density_of_conduction_states_at_300_K_per_cm3": 2.5e+20, "conduction_bottom_at": "Γ", "distance_to_the_next_conduction_band_eV": 0.0, "hole_mass_mₑ": 1.3, "hole_masses_by_direction_mₑ": {"in the ab plane": 0.88, "along c": 22}, "hole_density_of_states_mass_mₑ": 4.2, "effective_density_of_valence_states_at_300_K_per_cm3": 2.1e+20, "valence_top_at": "zone-boundary point k = (0.5, 0.5, 0)", "distance_to_the_next_valence_band_eV": 0.0}, "ground_state": {"method": "r²SCAN+rVV10", "program": "dft", "energy_above_hull_meV_per_atom": 84, "magnetic_order": "none"}, "notes_on_the_results": {"notes": ["Electrons, whose edge lies at Γ: 3.00 mₑ in the ab plane and over 2000 along c, with a harmonic mean of 4.50. Their density-of-states mass, with all bands and valleys, is 4.63 mₑ. At the edge's own wavevector, the next band lies 0.08 eV higher. Among the states within 0.1 eV of the edge, that vertical distance falls to zero.", "With spin–orbit coupling the conduction bottom is at the zone-boundary point k = (0.5, 0.5, 0), so the electrons' masses may differ from these.", "A check of the slopes at some points suggests that the interpolation makes the electrons about 10% too heavy."], "on_the_method": {"known_error": "We have no test on bands as narrow as its electrons', whose masses depend strongly on the functional, and whose real carriers often hop as small polarons."}}, "run_times": {"this_property": ["r²SCAN+rVV10 single point with band energies, 2 runs (12 atoms, 25 k-points): 12 s (bands at 1 k-point) and 22 s (bands at 21 k-points) on 4 vCPUs (Intel Xeon).", "r²SCAN+rVV10 single point with band energies, 5 runs (12 atoms, 25 k-points): from 16 s (bands at 244 k-points) to 30 s (bands at 320 k-points) on 16 vCPUs (Intel Xeon), summing to 1.7 min.", "BoltzTraP2, band interpolation and Boltzmann transport (12 atoms, 13 bands, 500 irreducible k-points): 8 s on 4 vCPUs (Intel Xeon).", "Together these used 31 vCPU-minutes."]}}